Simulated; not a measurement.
{"formula": "In2GaPaBr8", "space_group": "P2/m", "property": "relaxed structure and formation energy", "method": {"name": "r²SCAN+rVV10", "program": "dft", "known_error": "On compounds of Pa to Cm in our tests, with or without rVV10, it missed over 50 measured formation enthalpies by 0.07 to 0.08 eV per atom and 147 volumes by 2.2% on average. Its competing phases and elements may have used any of our builds. Put on one zero, their energies agreed within 0.13 meV per atom in nine of ten, but about one magnetic run in fifty ended in another state."}, "notes": ["The values with spin–orbit coupling rest on a further run, with no atom moved. All the others leave it out. With Pa to Cm we haven't tested the coupling's effect on the formation energy against measurement, and it can differ much between functionals and between programs.", "The hull is built from a list of measured and predicted phases of these elements, in the same method. Most of those were relaxed by a learned potential and then loosely by DFT, which in a few left the potential's cell as it was.", "In our tests the cohesive energies of Th to Cm missed by up to 1 eV per atom.", "A label such as Br1 counts that element's sites, in the structure's order.", "Our list of phases has no other structure of this formula, so none was compared.", "Few compounds of Pa have been made, so a missing competing phase is likelier than usual.", "Protactinium has no stable isotope, so this crystal is radioactive.", "Where empty 5f levels set the gap, that in r²SCAN+rVV10 can be far narrower than a hybrid functional's, and we haven't tested it against measurement.", "With spin–orbit coupling a gap in r²SCAN+rVV10 is usually too narrow, so it needn't be nearer the real one than the gap without."], "caution": "Some of these results are doubtful; see the notes after them.", "structure": {"cell": {"a": 6.547, "b": 8.837, "c": 7.663, "beta": 89.18}, "sites": [["In", "2i", 0, 0.2356, 0], ["Ga", "1g", 0.5, 0, 0.5], ["Pa", "1h", 0.5, 0.5, 0.5], ["Br", "2m", 0.2358, 0, 0.179], ["Br", "2n", 0.3055, 0.5, 0.1931], ["Br", "4o", 0.2482, 0.2762, 0.6222]], "relaxed_in": "r²SCAN+rVV10", "before_relaxation": {"source": "a calculated one from the Alexandria database", "space_group": "P2/m", "cell": {"a": 7.191, "b": 9.199, "c": 7.559, "beta": 92.2}, "sites": [["In", "2i", 0, 0.2314, 0], ["Ga", "1g", 0.5, 0, 0.5], ["Pa", "1h", 0.5, 0.5, 0.5], ["Br", "2m", 0.2275, 0, 0.1785], ["Br", "2n", 0.3024, 0.5, 0.1882], ["Br", "4o", 0.2762, 0.2844, 0.6246]]}}, "values": {"formation_energy_eV_per_atom": -1.071, "energy_above_hull_meV_per_atom": 107, "cohesive_energy_eV_per_atom": 3.32, "band_gap_eV": 0.61, "gap_is_direct": false, "least_direct_gap_eV": 0.62, "density_g_per_cm3": 4.38, "volume_Å3_per_atom": 36.94, "magnetic_order": "none", "formation_energy_with_spin_orbit_eV_per_atom": -1.074, "band_gap_with_spin_orbit_eV": 0.46, "least_direct_gap_with_spin_orbit_eV": 0.47, "dimensions_of_bonding": 3, "is_polar": false, "nearest_neighbours_Å": {"Pa–Br": 2.69, "In–Br": 2.94, "Ga–Br": 3.03}, "neighbours": {"In": "6 Br (2 at 2.94, 2 at 3.32 and 2 at 3.43 Å, the nearest two 90° apart)", "Ga": "6 Br (2 at 3.03 and 4 at 3.08 Å) [GaBr₆ octahedron, angles 75 to 105°]", "Pa": "6 Br (2 at 2.69 and 4 at 2.73 Å) [PaBr₆ octahedron]", "Br1": "2 In at 2.94 Å and 1 Ga at 3.03 Å", "Br2": "1 Pa at 2.69 Å and 2 In at 3.43 Å", "Br3": "1 Pa at 2.73 Å, 1 Ga at 3.08 Å and 1 In at 3.32 Å"}, "lowest_mixture_of_other_formulas": [{"formula": "InGaBr3", "space_group": "P2_1/c", "share_of_atoms": 0.417, "formation_energy_eV_per_atom": -0.829, "structure_is_from": "OQMD"}, {"formula": "In2PaBr6", "space_group": "P2_1/c", "share_of_atoms": 0.375, "formation_energy_eV_per_atom": -1.282, "structure_is_from": "Alexandria"}, {"formula": "PaBr4", "space_group": "I4_1/a", "share_of_atoms": 0.208, "formation_energy_eV_per_atom": -1.688, "structure_is_by_analogy": true}], "energy_above_that_mixture_meV_per_atom": 107}, "notes_on_the_results": {"notes": ["DFT reaches this structure both by itself and after a learned potential has taken the relaxation's first steps. No distortion of lower symmetry was looked for, except any that an order of spins or orbitals brings, so the crystal may be unstable against one.", "With a gap as narrow as this crystal's, r²SCAN+rVV10 can put the wrong valley lowest, as it does in Ge.", "Through its 6 Br, In shares edges with 2 In, and corners with 4 Ga and 4 Pa. Through its 6 Br, Ga shares edges with 2 Pa, and corners with 8 In. Through its 6 Br, Pa shares edges with 2 Ga, and corners with 8 In.", "The formation energy is relative to fcc In, α-Ga, tetragonal Pa and solid Br₂.", "The PaBr₄ in the mixture lies 4 meV per atom below a measured form, which is in space group I4_1/amd (COD 1527192).", "No moments survive from a start with parallel spins.", "The band gap is indirect, from the zone-boundary point k = (0.5, 0, 0) to the zone-boundary point k = (0.5, 0, 0.5). The least direct gap lies at the zone-boundary point k = (0.5, 0, 0). Here k is in the reciprocal axes of the conventional cell.", "Spin–orbit coupling changes the gap by at most a third, and on average narrows the direct gaps by under a third of the least one, so the bands are taken not to be inverted by it."]}, "run_times": {"relaxation_and_ground_state": ["The learned potential PET-MAD, first guess at the structure, which DFT may not use (12 atoms): 10 s on 4 vCPUs (AMD EPYC).", "r²SCAN+rVV10 single point, 3 runs (12 atoms): from 18 s (24 k-points, spin-polarised) to 23 s (36 k-points) on 4 vCPUs, summing to 60 s.", "r²SCAN+rVV10 single point, 2 runs (12 atoms, 128 k-points): 11 to 21 s each on 16 vCPUs (Intel Xeon).", "r²SCAN+rVV10 relaxation, 5 runs (12 atoms): from 10 s (48 k-points, 2 steps) to 31 s (48 k-points, 12 steps) on 16 vCPUs (Intel Xeon), summing to 88 s.", "r²SCAN+rVV10 single point with band energies, 2 runs (12 atoms, 48 k-points): 9 s (bands at 30 k-points) and 12 s (bands at 101 k-points) on 16 vCPUs (Intel Xeon).", "r²SCAN+rVV10+SOC single point with band energies, 2 runs (12 atoms, 36 k-points): 17 s (with a search for the band edges over many further k-points) and 30 s (bands at 12 k-points) on 16 vCPUs (Intel Xeon).", "Together these used 55 vCPU-minutes."]}}